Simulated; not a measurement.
{"formula": "TaNiS5", "space_group": "Cmcm", "property": "one free layer's structure and bands, and the energy to peel it off the crystal", "method": {"name": "r²SCAN+rVV10", "program": "dft", "known_error": "In our tests its exfoliation energies lay within the wide scatter of measurements for three crystals and 35% under the one measurement for a fourth, and of gapless layers only graphene has been compared, whose work function it put 0.3 eV too low."}, "notes": ["The layer's values leave out spin–orbit coupling.", "The shortest contact between the crystal's layers is S–S.", "The layer was relaxed with about 14 Å of vacuum between its images, keeping its symmetry, and wasn't tested for distortions or unstable vibrations. Its cell is converged to about 0.3% by its stress, with any steps made between relaxations in fixed cells.", "The space group and the ground state are the bulk crystal's, as are the sizes of the errors in the later notes, though their warnings about the method hold for the layer too."], "structure": {"free_layer": {"layer_group_in_its_standard_setting": "pmma", "cell": {"a": 3.298, "b": 12.977, "gamma": 90.0}, "columns": ["element", "x", "y", "height_Å"], "atoms": [["Ni", 0.0, 0.0, 0.0], ["Ni", 0.0, 0.5, 0.0], ["Ta", 0.5, 0.75, -0.025], ["Ta", 0.5, 0.25, 0.025], ["S", 0.0, 0.25, -1.837], ["S", 0.0, 0.6421, -1.281], ["S", 0.0, 0.8579, -1.281], ["S", 0.5, 0.0762, -1.201], ["S", 0.5, 0.4238, -1.201], ["S", 0.5, 0.5762, 1.201], ["S", 0.5, 0.9238, 1.201], ["S", 0.0, 0.1421, 1.281], ["S", 0.0, 0.3579, 1.281], ["S", 0.0, 0.75, 1.837]], "relaxed_in": "r²SCAN+rVV10"}, "bulk_crystal": {"cell": {"a": 3.301, "b": 12.06, "c": 13.012}, "sites": [["Ni", "4a", 0, 0, 0], ["Ta", "4c", 0, 0.4976, 0.25], ["S", "4c", 0, 0.8445, 0.25], ["S", "8f", 0, 0.1032, 0.1437], ["S", "8f", 0, 0.3995, 0.0739]], "relaxed_in": "r²SCAN+rVV10", "starting_structure": "a guess, made by putting other elements into another crystal's structure, and relaxing or resizing it with learned potentials"}}, "values": {"exfoliation_energy_meV_per_Å2": 20.2, "exfoliation_energy_meV_per_atom": 62, "layer_band_gap_eV": 0.0, "layer_states_at_fermi_level_per_eV_per_atom": 0.16, "layer_work_function_eV": 6.2, "layer_magnetic_order": "none", "layer_thickness_between_outermost_nuclei_Å": 3.67, "layer_strain_when_freed_percent": {"least": -0.3, "greatest": -0.1}, "layer_spacing_in_the_crystal_Å": 6.03, "shortest_contact_between_layers_Å": 3.62}, "ground_state": {"method": "r²SCAN+rVV10", "program": "dft", "energy_above_hull_meV_per_atom": 83, "magnetic_order": "none"}, "run_times": {"this_property": ["r²SCAN+rVV10 single point, 11 runs (14 atoms): from 10 s (85 k-points, cell with vacuum) to 41 s (935 k-points) on 16 vCPUs (AMD EPYC), summing to 4.8 min.", "r²SCAN+rVV10 relaxation in a fixed cell, 4 runs (14 atoms, 85 k-points, cell with vacuum): from 15 s (4 steps) to 22 s (5 steps) on 16 vCPUs (AMD EPYC), summing to 71 s.", "r²SCAN+rVV10 single point with band energies (14 atoms, 85 k-points, bands at 84 k-points, cell with vacuum): 24 s on 16 vCPUs (AMD EPYC).", "Together these used 1.7 vCPU-hours."]}}